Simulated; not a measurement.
{"formula": "CsPaBr4", "space_group": "C2/m", "property": "magnetic ground state among collinear orders", "method": {"name": "r²SCAN+rVV10", "program": "dft", "known_error": "On compounds of Ce, Yb and the actinides in our tests, it told rightly whether a magnet has a net moment or is an antiferromagnet in 29 of 41, and gave moments to 30 of 43 that have no magnetic order. Its competing phases and elements may have used any of our builds. Put on one zero, their energies agreed within 0.13 meV per atom in nine of ten, but about one magnetic run in fifty ended in another state."}, "notes": ["The moments are spins alone, and a site's is that within a sphere whose radius is about 0.4 of its atom's shortest bond.", "The values with spin–orbit coupling rest on a further run, with no atom moved and the spins started along c. All the others leave it out.", "Few compounds of Pa have been made, so a missing competing phase is likelier than usual.", "A partly filled 5f shell has several states in r²SCAN, and a calculation can end in one that is up to 0.1 eV per atom above the lowest, with another gap and another ranking of the magnetic orders.", "The moments on protactinium are the spins alone, without the orbital moment, which opposes the spin and is usually as large or larger. The real moments on protactinium, and their order, may be quite different, or they may vanish.", "r²SCAN puts the filled 5f levels of protactinium too high and the empty ones too low, so the real gap may be much wider than r²SCAN's, as it was by 1.5 to 2 eV in our tests of three dioxides.", "With spin–orbit coupling a gap in r²SCAN+rVV10 is usually too narrow, so it needn't be nearer the real one than the gap without."], "caution": "Some of these results are doubtful; see the notes after them.", "structure": {"cell": {"a": 16.148, "b": 8.292, "c": 6.96, "beta": 104.74}, "sites": [["Cs", "4i", 0.1918, 0, 0.2387], ["Pa", "4i", 0.4999, 0, 0.2506], ["Br", "4g", 0, 0.2088, 0], ["Br", "4i", 0.3382, 0, 0.9007], ["Br", "8j", 0.1119, 0.2849, 0.5665]], "relaxed_in": "r²SCAN+rVV10", "starting_structure": "a calculated one from the Alexandria database"}, "values": {"magnetic_order": "ferromagnetic", "kind_of_order_is_decided_in_this_method": false, "net_moment_μB_per_formula_unit": 2.0, "magnetisation_T": 0.1, "site_moments_μB": {"Pa": 1.58}, "with_spin_orbit": {"sizes_of_spin_moments_μB": {"Pa": 1.46}, "net_spin_moment_μB_per_formula_unit": 1.84}, "without_it_on_the_same_k_points": {"sizes_of_spin_moments_μB": {"Pa": 1.58}, "net_spin_moment_μB_per_formula_unit": 1.99}}, "ground_state": {"method": "r²SCAN+rVV10", "program": "dft", "energy_above_hull_meV_per_atom": 21}, "notes_on_the_results": {"notes": ["By their coarse meshes of k-points, the list's energies can be several meV off.", "The magnetic order is undecided, since the lowest states are too close to rank with confidence. One of them has opposed spins and no net moment, and the values are for another.", "This is the lowest state found from 21 collinear starts. The list's distances and energies, per Pa, are from rougher runs with fewer k-points, on one structure from earlier in the search, far from the final one. With the two compared states relaxed and with the full k-points, the best other state lies within 0.1 meV per Pa of it. The list leaves out further states, from +36 up."]}}